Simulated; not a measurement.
{"formula": "SnV2O7", "space_group": "Pa-3", "property": "Mössbauer parameters", "of": {"nucleus": "119Sn"}, "method": {"name": "r²SCAN", "program": "dft", "known_error": "In our tests its isomer shifts missed 27 measured ones by 0.12 mm/s on average, and its splittings were typically a quarter off, and too large for tin(II)."}, "notes": ["The parameters are for atoms at rest. Velocities are for the γ ray of 23.87 keV. The splitting has the sign of eQVzz, for the excited level's tabulated quadrupole moment Q of −132 mb (Stone, IAEA, INDC(NDS)-0833, 2021).", "The isomer shift is against CaSnO₃ or SnO₂, from the density at the nucleus by a straight line that is fitted to the measured shifts of 27 sites. How well it ranks similar crystals hasn't been tested.", "Spin–orbit coupling is left out, which can move the gradients at and beside Sn. In our tests it moved some heavy elements' by next to nothing, and Bi's in Bi₂Se₃ by over half.", "The remaining notes are on the crystal's structure and ground state.", "In our tests on thirteen oxides of pentavalent V, the gap in r²SCAN was from 13% narrower than the measured one to 30% wider, and more often wider."], "values": {"sites": {"Sn": {"isomer_shift_mm_per_s": -0.18, "quadrupole_splitting_mm_per_s": 0.03, "Vzz_1e21_V_per_m2": -0.39, "asymmetry": 0, "Vzz_axis": "along ⟨111⟩"}}}, "structure": {"cell": {"a": 8.77}, "sites": [["Sn", "4a", 0, 0, 0], ["V", "8c", 0.3839, 0.3839, 0.3839], ["O", "4b", 0.5, 0.5, 0.5], ["O", "24d", 0.0616, 0.7011, 0.4033]], "relaxed_in": "r²SCAN", "starting_structure": "a calculated one from the Materials Project"}, "ground_state": {"method": "r²SCAN", "program": "dft", "energy_above_hull_meV_per_atom": 0, "magnetic_order": "none"}, "notes_on_the_results": {"notes": ["By Löwdin's projections, Sn's valence shell holds 0.76 s and 1.38 p electrons, of which the p orbital along the axis of Vzz holds 0.46 electrons, and the two across it 0.46 each on average. These counts move charge from anions to cations, so they compare only between sites with like neighbours, and to about 0.03 electron. In our tests an imbalance of under 0.2 electron followed the gradient poorly. In a few test crystals an s electron was worth about +3.6 mm/s of shift, and a p electron −0.4."]}, "run_times": {"this_property": ["r²SCAN single point with electric field gradients (40 atoms, 54 k-points): 29 s on 4 vCPUs (AMD EPYC).", "r²SCAN single point (40 atoms, 54 k-points): 32 s on 4 vCPUs (AMD EPYC).", "Together these used 4.1 vCPU-minutes."]}}